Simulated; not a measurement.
{"formula": "Pr2BiO2", "space_group": "I4/mmm", "property": "surface energy and work function", "of": {"face": "(0 0 1)", "termination": "half a plane of Bi, with Pr at 2.32 Å beneath it as cut"}, "method": {"name": "r²SCAN on a slab", "program": "our DFT code", "known_error": "In our r²SCAN tests, work functions were 0.2 eV too low on average and up to 0.7 (37 faces of 16 crystals), and five elements' mean surface energies within 21% of measurement; compounds' are untested."}, "notes": ["The surface stress is rough: in our test on one face of a metal, it went from 0.8 to 1.9 N/m with the mesh and the thickness.", "The cut leaves half of one plane on each side, and a face that ends in a whole plane can have very different values.", "The cut breaks 24.4 Pr–Bi (3.68 Å) bonds per nm², for the two new faces together.", "The slab is bare and stoichiometric. A learned potential (PET-OMat) chose its cut and starting positions, from which r²SCAN relaxed it. A reconstruction may have been missed, and no other thickness was tried.", "The values leave out spin–orbit coupling.", "The remaining notes are on the crystal's structure and ground state.", "Pr is calculated as trivalent, with its 4f electrons held in the core, so their moment and levels are left out. Its PAW file is pslibrary's, regenerated with an added f projector that was set by agreement with VASP.", "The ground state's values with spin–orbit coupling are our DFT code's without it, plus the changes that VASP finds in r²SCAN, since our DFT code can't add it with our PAW files that hold 4f electrons in the core."], "caution": "Some of these results are doubtful; see the notes after them.", "structure": {"cell": {"a": 4.046, "c": 14.095}, "sites": [["Pr", "4e", 0, 0, 0.3353], ["Bi", "2a", 0, 0, 0], ["O", "4d", 0, 0.5, 0.25]], "relaxed_in": "r²SCAN", "starting_structure": "a calculated one from the Materials Project", "slab": {"atoms": 20, "thickness_A": 14.1, "surface_cell": {"a": 4.05, "b": 8.09, "gamma": 90.0}}}, "values": {"surface_energy_J_per_m2": 1.0, "work_function_eV": 5.27, "tensile_surface_stress_averaged_over_directions_N_per_m": -0.5, "outer_atoms_move_out_from_slab_middle_A": {"Bi": -0.17}}, "ground_state": {"method": "r²SCAN", "program": "our DFT code", "energy_above_hull_meV_per_atom": 0, "magnetic_order_without_4f_moments": "none"}, "notes_on_the_results": {"notes": ["The final run, on a finer mesh than the relaxation's, leaves forces of up to 0.15 eV/Å, so the moves are rough.", "Another cut of this face gives 1.23 J/m², as the mean of its two sides."]}, "run_times": {"this_property": ["The learned potential PET-OMat, first guess at the structure, which DFT may not use (5 atoms): 12 s on 4 vCPUs (AMD EPYC).", "The learned potential PET-OMat, screening and relaxations of candidate slabs, 3 runs (at most 112 atoms): from 28 s (1 face) to 2.6 min (12 faces) on 16 vCPUs (Intel Xeon), summing to 3.6 min.", "Our DFT code, r²SCAN relaxation in a fixed cell (25 atoms, 36 k-points, cell with vacuum, 9 steps): 2.2 min on 4 vCPUs (AMD EPYC 9R45).", "Our DFT code, r²SCAN relaxation in a fixed cell, 3 runs (cell with vacuum): from 33 s (20 atoms, 45 k-points, 6 steps) to 75 s (40 atoms, 25 k-points, 5 steps) on 16 vCPUs (Intel Xeon), summing to 2.9 min.", "Our DFT code, r²SCAN single point, 4 runs (cell with vacuum): from 34 s (20 atoms, 98 k-points) to 3.1 min (40 atoms, 56 k-points) on 16 vCPUs, summing to 5.4 min.", "Our DFT code, r²SCAN single point, 2 runs: 40 s (5 atoms, 1,848 k-points) and 2.1 min (10 atoms, 980 k-points) on 4 vCPUs.", "Our DFT code, r²SCAN single point (10 atoms, 952 k-points): 4 s on one H100 GPU.", "Together these used 3.5 vCPU-hours and 4 s of an H100.", "These runs were for 4 cuts of its faces together."]}}